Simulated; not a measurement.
{"formula": "CaSn(OH)2Br2", "space_group": "P3m1", "property": "orbital make-up of the electronic states", "method": {"name": "r²SCAN, with Löwdin's projections of the states", "program": "our DFT code", "known_error": "In our tests on 61 crystals, our DFT code and VASP agreed within 0.05 eV on a centre and 1 point on a share nine times in ten, but another choice of orbitals often changes a share by 10 to 60% of itself, and typically moves a centre by 0.1 eV, or by 0.3 for an early metal's d and 0.7 for a metal's p."}, "notes": ["Our DFT code projects the states on free atoms' orbitals, made orthogonal by Löwdin's method, and our own script averages over energy, so counts and shares are approximate.", "A shell's centre is the mean energy of the middle 80% of its filled states, over all its element's atoms, and its marks are the means around their 10% and 90% points. Its count includes its share of the bonds, so a formally empty shell has one too.", "What a shell has below the lowest energy that is counted, as in the 2s bands of N, O and F, is left out, so its count can be short.", "Energies are from the valence-band top, and states are counted down to −12 eV, or −17 for Sn 5s. A shell may have gaps between its marks, so its centre is a mean and needn't be a level. Weight in a distant band can pull a mark far out, and the centre too.", "The shares of the highest filled and the lowest empty state are means over any states that are degenerate with them. Those within 0.3 eV can differ, since a flatter band nearby can outweigh that state.", "The rest of the states lies in shells that aren't named, such as most elements' outer s, or in no orbital, as between the atoms. Most metals' empty p shells aren't projected on, so their neighbours' counts and shares take in part of that weight.", "The empty d shell of Ca is projected on for the shares, and not for the counts.", "The d shell of Ca is wide enough to take in part of the neighbours' states, so its weight in the filled states can be too high.", "These states are calculated without spin–orbit coupling, which would split Br 4p and Sn 5p.", "The remaining notes are on the crystal's structure and ground state.", "The gap in r²SCAN is typically 20 to 30% too narrow, by our tests."], "values": {"filled_shells": {"Sn 5s": {"electrons_per_atom": 1.9, "centre_eV": -4.48, "lower_mark_eV": -7.5, "upper_mark_eV": -0.3}, "Sn 5p": {"electrons_per_atom": 1.0, "centre_eV": -3.73, "lower_mark_eV": -6.2, "upper_mark_eV": -2.0}, "O 2p": {"electrons_per_atom": 5.1, "centre_eV": -3.9, "lower_mark_eV": -6.8, "upper_mark_eV": -1.7}, "H 1s": {"electrons_per_atom": 0.3, "centre_eV": -6.29, "lower_mark_eV": -7.4, "upper_mark_eV": -4.8}, "Br 4p": {"electrons_per_atom": 5.6, "centre_eV": -2.34, "lower_mark_eV": -3.6, "upper_mark_eV": -1.3}}, "shares_within_0.3_eV_of_the_valence_band_top_percent": {"Sn 5s": 36, "O 2p": 34, "Br 4p": 25, "Sn 5p": 2, "Ca 3d": 1, "the rest": 2}, "shares_within_0.3_eV_of_the_conduction_band_bottom_percent": {"Sn 5p": 70, "Br 4p": 7, "H 1s": 2, "O 2p": 1, "Ca 3d": 1, "the rest": 19}, "shares_of_the_highest_filled_state_percent": {"O 2p": 37, "Sn 5s": 37, "Br 4p": 24, "Sn 5p": 1, "the rest": 1}, "shares_of_the_lowest_empty_state_percent": {"Sn 5p": 69, "Br 4p": 4, "H 1s": 2, "O 2p": 1, "the rest": 24}}, "structure": {"cell": {"a": 4.006, "c": 10.525}, "sites": [["Ca", "1a", 0, 0, 0], ["Sn", "1b", "1/3", "2/3", 0.4999], ["O", "1c", "2/3", "1/3", 0.0544], ["O", "1c", "2/3", "1/3", 0.5682], ["H", "1c", "2/3", "1/3", 0.1464], ["H", "1c", "2/3", "1/3", 0.6605], ["Br", "1a", 0, 0, 0.2985], ["Br", "1b", "1/3", "2/3", 0.8128]], "relaxed_in": "r²SCAN", "starting_structure": "a calculated one from the Open Quantum Materials Database"}, "ground_state": {"method": "r²SCAN", "program": "our DFT code", "energy_above_hull_meV_per_atom": 68, "magnetic_order": "none"}, "run_times": {"this_property": ["Our DFT code, r²SCAN single point with density of states, 2 runs (8 atoms, 147 k-points, 1,536-point k-mesh for the density of states): 16 to 18 s each on 16 vCPUs (Intel Xeon).", "Of these, the runs added for the analysis of the shells (methods run: r²SCAN) used 4.3 vCPU-minutes.", "Of these, the runs added for the analysis of the band edges (methods run: r²SCAN) used 4.8 vCPU-minutes.", "A calculation may also rest on runs that weren't added for it."]}}